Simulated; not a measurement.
{"formula": "Sr3Ga2S6", "space_group": "C2/c", "property": "electric field gradients and quadrupole couplings", "method": {"name": "r²SCAN", "program": "dft", "known_error": "In our tests on 74 crystals, 83 quadrupole couplings of various elements lay typically 10% from the measured ones, and within 25% four times in five, though small ones can be far off."}, "notes": ["The gradients are for atoms at rest. Vzz is the tensor's principal value of largest size. A coupling is the size of eQVzz/h, for the isotope's tabulated quadrupole moment Q (Stone, IAEA, INDC(NDS)-0833, 2021). A site's number counts its element's sites in the structure's order.", "The remaining notes are on the crystal's structure and ground state.", "The gap in r²SCAN is typically 20 to 30% too narrow, by our tests."], "caution": "Some of these results are doubtful; see the notes after them.", "structure": {"cell": {"a": 8.843, "b": 13.969, "c": 8.815, "beta": 90.31}, "sites": [["Sr", "4e", 0, 0.032, 0.25], ["Sr", "8f", 0.0962, 0.3643, 0.0042], ["Ga", "8f", 0.1819, 0.1615, 0.569], ["S", "8f", 0.0665, 0.139, 0.9672], ["S", "8f", 0.1768, 0.4529, 0.3257], ["S", "8f", 0.2093, 0.3118, 0.6691]], "relaxed_in": "r²SCAN", "starting_structure": "a guess, made by putting other elements into another crystal's structure, and relaxing or resizing it with learned potentials"}, "values": {"sites": {"Sr1": {"Vzz_1e21_V_per_m2": -4.91, "asymmetry": 0.79, "isotope": "87Sr", "quadrupole_coupling_size_MHz": 36.2, "highest_NQR_line_MHz": 5.72}, "Sr2": {"Vzz_1e21_V_per_m2": 3.53, "asymmetry": 0.28, "isotope": "87Sr", "quadrupole_coupling_size_MHz": 26.0, "highest_NQR_line_MHz": 4.31}, "Ga": {"Vzz_1e21_V_per_m2": -5.29, "asymmetry": 0.98, "isotope": "69Ga", "quadrupole_coupling_size_MHz": 21.9, "highest_NQR_line_MHz": 12.6}, "S1": {"Vzz_1e21_V_per_m2": 9.25, "asymmetry": 0.37, "isotope": "33S", "quadrupole_coupling_size_MHz": 15.5, "highest_NQR_line_MHz": 7.94}, "S2": {"Vzz_1e21_V_per_m2": 9.59, "asymmetry": 0.02, "isotope": "33S", "quadrupole_coupling_size_MHz": 16.1, "highest_NQR_line_MHz": 8.05}, "S3": {"Vzz_1e21_V_per_m2": -8.11, "asymmetry": 0.21, "isotope": "33S", "quadrupole_coupling_size_MHz": 13.6, "highest_NQR_line_MHz": 6.86}}}, "ground_state": {"method": "r²SCAN", "program": "dft", "energy_above_hull_meV_per_atom": 52, "magnetic_order": "none"}, "notes_on_the_results": {"notes": ["By Löwdin's projections, Ga's p orbital along the axis of Vzz holds 0.62 electrons, and the two across it 0.56 each on average. These counts move charge from anions to cations, so they compare only between sites with like neighbours, and to about 0.03 electron. In our tests an imbalance of under 0.2 electron followed the gradient poorly.", "Where the asymmetry is near 1, Vzz's sign and axis say little."]}, "run_times": {"this_property": ["r²SCAN single point with electric field gradients (22 atoms, 72 k-points): 13 s on 16 vCPUs (AMD EPYC).", "r²SCAN single point (22 atoms, 72 k-points): 20 s on 16 vCPUs (AMD EPYC).", "Together these used 8.8 vCPU-minutes."]}}